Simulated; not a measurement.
{"formula": "In3Cr2Cl9", "space_group": "P6_3/mmc", "property": "magnetic ground state among collinear orders", "method": {"name": "r²SCAN+U+rVV10 (U = 1 eV on Cr)", "program": "dft", "known_error": "On oxides and halides with a U in our tests, it told rightly whether a magnet has a net moment or is an antiferromagnet in 158 of 184, missed measured ordered moments by 0.3 μB on average, and gave an order to 10 of 11 that really have none. Its competing phases and elements may have used any of our builds. Put on one zero, their energies agreed within 0.13 meV per atom in nine of ten, but about one magnetic run in fifty ended in another state."}, "notes": ["The moments are spins alone, and a site's is that within a sphere whose radius is about 0.4 of its atom's shortest bond.", "In our tests on five chlorides and bromides, the gap in r²SCAN with a U was up to 1.5 eV too narrow."], "caution": "Some of these results are doubtful; see the notes after them.", "values": {"magnetic_order": "antiferromagnetic", "kind_of_order_is_decided_in_this_method": true, "net_moment_μB_per_formula_unit": 0.0, "site_moments_μB": {"Cr": [2.67, -2.67]}, "list_of_orders": [{"order": "the ground state's order (spins opposed in all of the Cr–Cr pairs at 3.10 Å and 2/3 at 6.76 Å)", "energy_meV_per_magnetic_atom": -3.7}, {"order": "spins opposed in all of the Cr–Cr pairs at 3.10 Å and all at 6.76 Å", "energy_meV_per_magnetic_atom": -3.3}, {"order": "spins opposed in all of the Cr–Cr pairs at 3.10 Å and 1/3 at 6.76 Å", "energy_meV_per_magnetic_atom": -3.0}, {"order": "spins opposed in none of the Cr–Cr pairs at 3.10 Å and 2/3 at 6.76 Å", "energy_meV_per_magnetic_atom": -1.5}, {"order": "parallel spins", "energy_meV_per_magnetic_atom": 0}]}, "structure": {"cell": {"a": 6.851, "c": 17.115}, "sites": [["In", "2b", 0, 0, 0.25], ["In", "4f", "1/3", "2/3", 0.0598], ["Cr", "4f", "1/3", "2/3", 0.6604], ["Cl", "6h", 0.5097, 0.0194, 0.25], ["Cl", "12k", 0.1725, 0.345, 0.5864]], "relaxed_in": "r²SCAN+U+rVV10 (U = 1 eV on Cr)", "starting_structure": "a calculated one from the Alexandria database"}, "ground_state": {"method": "r²SCAN+U+rVV10", "program": "dft", "energy_above_hull_meV_per_atom": 14}, "notes_on_the_results": {"notes": ["By their coarse meshes of k-points, the list's energies can be several meV off.", "Spins are opposed in all of the Cr–Cr pairs at 3.07 Å. The spins form alternating (102) layers, 1.5 to 1.7 Å apart.", "This is the lowest state found from ten collinear starts. The list's distances and energies, per Cr, are from rougher runs with fewer k-points, on the structure relaxed from parallel spins. With the two compared states relaxed and with the full k-points, this state lies 4.9 meV per Cr below parallel spins. The list leaves out further states, from −1.5 up."]}}